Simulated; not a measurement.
{"formula": "Ti3MoAu", "space_group": "Cmcm", "property": "relaxed structure and formation energy", "method": {"name": "r²SCAN", "program": "our DFT code", "known_error": "On alloys and other crystals with few anions or none in our tests, it missed measured formation enthalpies by 0.05 eV per atom and volumes by 1.5% on average. Its competing phases and elements may have used any of our builds. Put on one zero, their energies agreed within 0.13 meV per atom in nine of ten, but about one magnetic run in fifty ended in another state."}, "notes": ["A learned potential took the relaxation's first steps, and DFT finished it. No distortion of lower symmetry was looked for, except any that an order of spins or orbitals brings, so the crystal may be unstable against one.", "The values with spin–orbit coupling rest on a further run, with no atom moved. All the others leave it out. In our tests on six compounds, our DFT code and VASP differed by 0.01 eV per atom on average in the coupling's effect on the formation energy.", "The hull is built from a list of measured and predicted phases of these elements, in the same method. Most of those were relaxed by a learned potential and then loosely by DFT, which in a few left the potential's cell as it was.", "In our tests the cohesive energies of 22 transition metals missed by 0.4 eV per atom on average, and a compound carries its elements' errors in proportion.", "The states at the Fermi level are averaged over about 0.1 eV.", "A label such as Ti1 counts that element's sites, in the structure's order.", "The formation energy is relative to ω-Ti (lower in r²SCAN than its usual form), bcc Mo and fcc Au.", "Our list of phases has no other structure of this formula, so none was compared."], "structure": {"cell": {"a": 4.462, "b": 16.199, "c": 4.455}, "sites": [["Ti", "4c", 0, 0.0522, 0.25], ["Ti", "4c", 0, 0.2496, 0.25], ["Ti", "4c", 0, 0.4468, 0.25], ["Mo", "4c", 0, 0.8472, 0.25], ["Au", "4c", 0, 0.6499, 0.25]], "relaxed_in": "r²SCAN", "before_relaxation": {"source": "a calculated one from the Alexandria database", "space_group": "Cmcm", "cell": {"a": 4.487, "b": 16.218, "c": 4.482}, "sites": [["Ti", "4c", 0, 0.0518, 0.25], ["Ti", "4c", 0, 0.2494, 0.25], ["Ti", "4c", 0, 0.4473, 0.25], ["Mo", "4c", 0, 0.8481, 0.25], ["Au", "4c", 0, 0.6494, 0.25]]}}, "values": {"formation_energy_eV_per_atom": -0.259, "energy_above_hull_meV_per_atom": 76, "cohesive_energy_eV_per_atom": 4.88, "band_gap_eV": 0.0, "states_at_fermi_level_per_eV_per_atom": 0.67, "unenhanced_sommerfeld_coefficient_mJ_per_K2_per_mol_of_atoms": 1.59, "density_g_per_cm3": 9.01, "volume_Å3_per_atom": 16.1, "magnetic_order": "none", "formation_energy_with_spin_orbit_eV_per_atom": -0.284, "band_gap_with_spin_orbit_eV": 0.0, "states_at_fermi_level_with_spin_orbit_per_eV_per_atom": 0.65, "dimensions_of_bonding": 3, "is_polar": false, "nearest_neighbours_Å": {"Ti–Au": 2.72, "Ti–Mo": 2.72}, "neighbours": {"Ti1": "2 Au at 2.73 Å, 3 Mo (2 at 2.76 and 1 at 3.32 Å) and 9 Ti (4 at 2.80 to 2.81 and 5 at 3.15 to 3.20 Å)", "Ti2": "4 Mo (2 at 2.72 and 2 at 2.73 Å), 4 Au (2 at 2.75 and 2 at 2.76 Å) and 6 Ti (4 at 3.15, 1 at 3.19 and 1 at 3.20 Å)", "Ti3": "2 Au at 2.72 Å, 2 Mo at 2.75 Å and 9 Ti at 2.81 to 3.19 Å", "Mo": "9 Ti (8 at 2.72 to 2.76 and 1 at 3.32 Å) and 5 Au (4 at 3.15 and 1 at 3.20 Å)", "Au": "8 Ti at 2.72 to 2.76 Å and 5 Mo (4 at 3.15 and 1 at 3.20 Å)"}, "lowest_mixture_of_other_formulas": [{"formula": "Ti3Au", "space_group": "Pm-3n", "share_of_atoms": 0.64, "formation_energy_eV_per_atom": -0.387, "structure_is_from": "the Materials Project"}, {"formula": "TiMo4", "space_group": "R-3m", "share_of_atoms": 0.2, "formation_energy_eV_per_atom": -0.137, "structure_is_from": "OQMD"}, {"formula": "Ti2MoAu", "space_group": "P4/mmm", "share_of_atoms": 0.16, "formation_energy_eV_per_atom": -0.371, "structure_is_from": "OQMD"}], "energy_above_that_mixture_meV_per_atom": 76}, "notes_on_the_results": {"notes": ["No lower state came from starting with parallel or opposed spins."]}, "run_times": {"relaxation_and_ground_state": ["The learned potential PET-MAD, first guess at the structure, which DFT may not use (10 atoms): 14 s on 4 vCPUs (AMD EPYC).", "Our DFT code, r²SCAN single point, 9 runs (10 atoms): from 13 s (224 k-points, light settings) to 55 s (224 k-points, spin-polarised, light settings) on 4 vCPUs (Intel Xeon), summing to 4.9 min.", "Our DFT code, r²SCAN single point, 2 runs (20 atoms, 112 k-points, spin-polarised, light settings): 29 s each on 16 vCPUs (Intel Xeon).", "Our DFT code, r²SCAN relaxation (10 atoms, 280 k-points, 6 steps): 17 s on 16 vCPUs (Intel Xeon).", "Our DFT code, r²SCAN single point with band energies (10 atoms, 280 k-points, bands at 262 k-points): 7 s on 16 vCPUs (AMD EPYC).", "Our DFT code, r²SCAN single point with density of states (10 atoms, 189 k-points, 1,512-point k-mesh for the density of states): 6 s on 16 vCPUs (AMD EPYC).", "Our DFT code, r²SCAN+SOC single point with density of states (10 atoms, 189 k-points, 1,512-point k-mesh for the density of states): 25 s on 16 vCPUs (AMD EPYC).", "Together these used 51 vCPU-minutes."]}}